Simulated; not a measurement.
{"formula": "Y2MgSn", "space_group": "P4/mmm", "property": "Mössbauer parameters", "of": {"nucleus": "119Sn"}, "method": {"name": "r²SCAN", "program": "dft", "known_error": "In our tests its isomer shifts missed 27 measured ones by 0.12 mm/s on average, and its splittings were typically a quarter off, and too large for tin(II)."}, "notes": ["The parameters are for atoms at rest. Velocities are for the γ ray of 23.87 keV. The splitting has the sign of eQVzz, for the excited level's tabulated quadrupole moment Q of −132 mb (Stone, IAEA, INDC(NDS)-0833, 2021).", "The hyperfine field rests on the calculated magnetic order, leaves out its orbital and dipolar parts, and isn't given as a value. At Sb in Pd₂MnSb it was 15% too large (Phys. Rev. C 13, OSTI 7362589).", "The isomer shift is against CaSnO₃ or SnO₂, from the density at the nucleus by a straight line that is fitted to the measured shifts of 27 sites. How well it ranks similar crystals hasn't been tested.", "Spin–orbit coupling is left out, which can move the gradients at and beside Sn. In our tests it moved some heavy elements' by next to nothing, and Bi's in Bi₂Se₃ by over half.", "The gradients are those of the magnetic state, whose order, uneven filling of the orbitals or slight distortion can give a site a gradient or an asymmetry that the structure's symmetry forbids.", "The remaining notes are on the crystal's structure and ground state.", "r²SCAN can give a metal moments that are too large, or that the real one lacks, and can choose the wrong order."], "values": {"sites": {"Sn": {"isomer_shift_mm_per_s": 1.73, "quadrupole_splitting_mm_per_s": 0.94, "Vzz_1e21_V_per_m2": -11.3, "asymmetry": 0, "Vzz_axis": "along c", "contact_hyperfine_field_T": null}}}, "structure": {"cell": {"a": 4.892, "c": 4.42}, "sites": [["Y", "2e", 0, 0.5, 0.5], ["Mg", "1a", 0, 0, 0], ["Sn", "1c", 0.5, 0.5, 0]], "relaxed_in": "r²SCAN", "starting_structure": "a calculated one from the Alexandria database"}, "ground_state": {"method": "r²SCAN", "program": "dft", "energy_above_hull_meV_per_atom": 109, "magnetic_order": "antiferromagnetic"}, "notes_on_the_results": {"notes": ["At Sn the calculation gives a contact hyperfine field of zero.", "By Löwdin's projections, Sn's valence shell holds 1.40 s and 3.44 p electrons, of which the p orbital along the axis of Vzz holds 1.15 electrons, and the two across it 1.15 each on average. These counts move charge from anions to cations, so they compare only between sites with like neighbours, and to about 0.03 electron. In our tests an imbalance of under 0.2 electron followed the gradient poorly. In a few test crystals an s electron was worth about +3.6 mm/s of shift, and a p electron −0.4."]}, "run_times": {"this_property": ["r²SCAN single point with electric field gradients, 2 runs (8 atoms, spin-polarised): 18 s (810 k-points) and 28 s (1,960 k-points) on 16 vCPUs (AMD EPYC).", "r²SCAN single point (8 atoms, 980 k-points, spin-polarised): 25 s on 16 vCPUs (AMD EPYC).", "Together these used 19 vCPU-minutes."]}}